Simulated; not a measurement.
{"formula": "Mg2Rh2PdZn5", "space_group": "P4/mbm", "property": "orbital make-up of the electronic states", "method": {"name": "r²SCAN, with Löwdin's projections of the states", "program": "our DFT code", "known_error": "In our tests on 61 crystals, our DFT code and VASP agreed within 0.05 eV on a centre and 1 point on a share nine times in ten, but another choice of orbitals often changes a share by 10 to 60% of itself, and typically moves a centre by 0.1 eV, or by 0.3 for an early metal's d and 0.7 for a metal's p."}, "notes": ["Our DFT code projects the states on free atoms' orbitals, made orthogonal by Löwdin's method, and our own script averages over energy, so counts and shares are approximate.", "A shell's centre is the mean energy of the middle 80% of its filled states, over all its element's atoms, and its marks are the means around their 10% and 90% points. Its count includes its share of the bonds, so a formally empty shell has one too.", "In our tests against measurement (in arXiv:1505.05245 and arXiv:2007.11150), r²SCAN put the d states of Zn and Cd 1.6 to 3.2 eV too high.", "Energies are from the Fermi level, and states are counted down to −12 eV, or −17 for Zn 3d. A shell may have gaps between its marks, so its centre is a mean and needn't be a level. Weight in a distant band can pull a mark far out, and the centre too.", "Densities of states are of both spins, and are converged to about 5%, except beside narrow peaks and in dips. Those at the Fermi level are averaged over about 0.1 eV, so beside a steep edge they take in its tail."], "caution": "Some of these results are doubtful; see the notes after them.", "structure": {"cell": {"a": 8.903, "c": 3.892}, "sites": [["Mg", "4g", 0.1709, 0.6709, 0], ["Rh", "4g", 0.3752, 0.8752, 0], ["Pd", "2a", 0, 0, 0], ["Zn", "2c", 0, 0.5, 0.5], ["Zn", "8j", 0.0707, 0.1976, 0.5]], "relaxed_in": "r²SCAN", "starting_structure": "a calculated one from the Alexandria database"}, "values": {"filled_shells": {"Rh 4d": {"electrons_per_atom": 9.0, "centre_eV": -2.43, "lower_mark_eV": -4.4, "upper_mark_eV": -1.2}, "Pd 4d": {"electrons_per_atom": 9.6, "centre_eV": -3.14, "lower_mark_eV": -4.8, "upper_mark_eV": -1.9}, "Zn 3d": {"electrons_per_atom": 10.0, "centre_eV": -7.5, "lower_mark_eV": -7.9, "upper_mark_eV": -7.1}}, "states_at_the_fermi_level_per_eV_per_atom": 0.38, "mean_states_per_eV_per_atom_in_ranges_from_the_fermi_level": {"−1.5 to 0 eV": 0.4, "−0.3 to 0 eV": 0.37, "0 to 0.3 eV": 0.38, "0 to 1.5 eV": 0.32}, "shares_at_the_fermi_level_percent": {"Rh 4d": 23, "Pd 4d": 5, "Zn 3d": 1, "the rest": 70}, "states_at_the_fermi_level_per_eV_per_atom_of_its_element": {"Rh 4d": 0.44, "Pd 4d": 0.2, "Zn 3d": 0.009}}, "ground_state": {"method": "r²SCAN", "program": "our DFT code", "energy_above_hull_meV_per_atom": 75, "magnetic_order": "none"}, "notes_on_the_results": {"notes": ["Within 1.5 eV of the Fermi level the density of states, per eV and atom and averaged over about 0.1 eV, is highest (1.17) at the lower end of that range. Within 1.5 eV of the Fermi level it is lowest (0.26) at −0.35 eV.", "The rest of the states lies in shells that aren't named, such as most elements' outer s, or in no orbital, as between the atoms. At the Fermi level it is so large that the named shells are a poor description. Most metals' empty p shells aren't projected on, so their neighbours' counts and shares take in part of that weight."]}, "run_times": {"this_property": ["Our DFT code, r²SCAN single point with density of states (20 atoms, 144 k-points, 1,088-point k-mesh for the density of states): 80 s on 16 vCPUs (Intel Xeon)."]}}